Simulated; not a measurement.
{"formula": "Mn2FeO4", "space_group": "I4_1/amd", "property": "Bader charges", "method": {"name": "r²SCAN+U (U = 1.7 eV on Mn and 2.5 eV on Fe), with Bader's analysis of the density", "program": "our DFT code", "known_error": "In our tests on over 100 crystals, our DFT code's and VASP's mean charges of an element differed by 0.01 e in the median, and by about 0.3 e at most, in perchlorates, where our DFT code's match a calculation with all the electrons."}, "notes": ["A Bader charge is not an oxidation state: in a salt it's usually smaller, and in an alloy it also counts how the atoms share the space.", "Our own script averages the atoms' charges, and gives any maximum of the density on a bond between two like atoms of a non-metal or metalloid to those atoms.", "The remaining notes are on the crystal's structure and ground state.", "In our tests on oxides, the gap in r²SCAN with a U missed measured ones by 0.5 eV on average, and was about as often too wide as too narrow.", "r²SCAN+U can choose the wrong magnetic order, or give one to a crystal that really has none."], "caution": "The crystal's structure or ground state is in some doubt; see the notes after the results.", "structure": {"origin_choice": 2, "cell": {"a": 5.727, "c": 9.431}, "sites": [["Mn", "8c", 0, 0, 0], ["Fe", "4b", 0, 0.25, 0.375], ["O", "16h", 0, 0.0227, 0.7573]], "relaxed_in": "r²SCAN+U (U = 1.7 eV on Mn and 2.5 eV on Fe)", "starting_structure": "a calculated one from the Materials Project"}, "values": {"mean_charges_e": {"Mn": 1.8, "Fe": 1.48, "O": -1.27}, "mean_basin_volumes_Å3": {"Mn": 8.0, "Fe": 11.4, "O": 12.5}}, "ground_state": {"method": "r²SCAN+U", "program": "our DFT code", "energy_above_hull_meV_per_atom": 48, "magnetic_order": "ferrimagnetic"}, "notes_on_the_results": {"notes": ["The remaining notes are on the crystal's structure and ground state.", "Another structure of this formula, one from the Materials Project in space group Imma, lies 29 meV per atom below the crystal."]}, "run_times": {"this_property": ["Our DFT code, r²SCAN+U single point with Bader charges (14 atoms, 245 k-points, spin-polarised): 47 s on 4 vCPUs (AMD EPYC)."]}}